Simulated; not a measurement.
{"formula": "SrMn2P2", "space_group": "I4/mmm", "property": "band gap", "method": {"name": "HSE06, without phonons or spin–orbit coupling", "program": "dft", "known_error": "In our tests on 44 magnetic insulators of 3d metals, HSE06 missed the measured gap, mostly an edge of absorption, by 0.7 eV on average, and was usually too wide."}, "notes": ["HSE06's band edges were sought on its k-mesh, at points where the ground state's bands lie at or near their edges, and where its own levels pointed to a narrower gap. So a place that symmetry doesn't fix is usually taken from those bands, and is only rough.", "HSE06 can hold up moments and open a false gap in a compound that is really a metal, as many with one d electron or a mixed valence are.", "Coordinates of k are in the reciprocal axes of the conventional cell.", "The remaining notes are on the crystal's structure and ground state.", "r²SCAN can choose the wrong magnetic order, or give one to a crystal that really has none."], "structure": {"cell": {"a": 3.967, "c": 12.556}, "sites": [["Sr", "2a", 0, 0, 0], ["Mn", "4d", 0, 0.5, 0.25], ["P", "4e", 0, 0, 0.3605]], "relaxed_in": "r²SCAN", "starting_structure": "a calculated one from the Open Quantum Materials Database"}, "values": {"band_gap_eV": 1.08, "gap_type": "indirect", "valence_top_at": "near k = (0.05, 0.05, 0)", "conduction_bottom_at": "zone-boundary point k = (0, 0, 1)", "least_direct_gap_eV": 1.32, "least_direct_gap_at": "zone-boundary point k = (0, 0, 1)"}, "ground_state": {"method": "r²SCAN", "program": "dft", "energy_above_hull_meV_per_atom": 0, "band_gap_eV": 0.43, "magnetic_order": "antiferromagnetic"}, "run_times": {"this_property": ["HSE06 single point with band energies (5 atoms, 64 k-points, bands at 6 k-points, spin-polarised): 18 s on 16 vCPUs (AMD EPYC)."]}}